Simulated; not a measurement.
{"material": "amorphous Zr₇₂Hf₁₄Al₇Ba₇ oxide", "family": "amorphous high-κ oxides", "design": {"base": "Zr", "second": "Al", "second_percent": 7, "third": "Hf", "third_percent": 14, "fourth": "Ba", "fourth_percent": 7, "nitrogen": 0}, "nominal_atomic_percent": {"Al": 2.42, "Ba": 2.42, "Hf": 4.84, "O": 65.46, "Zr": 24.87}, "method": "One cell of this glass, which learned potentials quenched from the melt and DFT then relaxed. One cell's values scatter about the glass's. Springs kept the hot anions from pairing. So fast a quench leaves more disorder than a real glass has, and the composition may really crystallise or unmix. VASP then calculated the cells in r²SCAN+rVV10 at one k-point, without spin. A cell counts as relaxed if no force is over 0.15 eV/Å. A learned potential proposes how the ions follow a strain or a field, and directions in which it slides are pinned. That can leave one cell's modulus a fifth too high. The moduli are Voigt's averages, an upper bound. Neighbours are counted within 1.32 times the cation's usual distance to its three nearest anions, and their means are over the cations. The mean bond length averages each kind of bond's median. The formation energy is from the elements' crystals and molecules, whose runs had their own cutoff and k-meshes, with no correction. The electrons' responses are plain r²SCAN's. The spectrum is of independent electrons on a finer mesh, with the empty bands raised by HSE06's shift. Tauc's line is fitted where α is 30,000 to 200,000 per cm, and no gap is given where it ends well below the cells' lowest transitions. The index is at 633 nm, from ε∞ in a finite field, with that spectrum's dispersion.", "check_against_measurements": {"summary": "Against measurements on dense films and bulk glasses of oxides and oxynitrides, this method's mean error, and its root-mean-square error in a change, were: density 1% low and 5% (45 cases); Young's modulus 18% low and 21% (29 cases); index 1% high and 3% (34 cases); dielectric constant κ 3% low and 37% (76 cases); Tauc gap 13% low and 23% (31 cases, and 1 with no value). Over amorphous materials of all sorts, they were 1% high and 2% for 50 bond lengths, and 1% high and 13% for 53 coordination numbers. No formation energy or thermal conductivity was compared.", "properties": {"density": {"bar": "met", "least_change_taken_as_resolved": "12%"}, "Young's modulus": {"bar": "missed, with an error in a change of 21% (23% among films), against a bar of 11% and 64% for predicting no change", "least_change_taken_as_resolved": "26%"}, "refractive index": {"bar": "missed, with an error in a change of 4.1% among films, against a bar of 3.5% and 19% for predicting no change", "least_change_taken_as_resolved": "7%"}, "dielectric constant κ": {"bar": "missed, with an error in a change of 37% (45% among films), against a bar of 15% and 90% for predicting no change", "least_change_taken_as_resolved": "57%"}, "Tauc gap": {"bar": "missed, with an error in a change of 23%, against a bar of 9% and 39% for predicting no change", "least_change_taken_as_resolved": "26%"}, "mean bond length": {"bar": "missed, with an error in a change of 2.7% among films, against a bar of 2% and 22% for predicting no change", "least_change_taken_as_resolved": "4%"}, "mean coordination number": {"bar": "missed, with an error in a change of 13% (15% among films), against a bar of 10% and 69% for predicting no change", "least_change_taken_as_resolved": "17%"}}}, "known_limit": "In the comparison with measurements, five of nine films with much La or Zr had a calculated κ of 1.6 to 1.8 times the measured one, though two of LaLuO₃ had a third too little. So a rise in κ that comes from adding either may not be real.", "atoms_in_the_cell": {"Al": 4, "Ba": 2, "Hf": 4, "O": 66, "Zr": 25}, "density_g_per_cm3": 5.834, "youngs_modulus_gpa": 116.802, "mean_coordination": 6.343, "mean_bond_length_angstrom": 2.162, "formation_energy_ev_per_atom": -3.615, "static_dielectric_constant": 24.233, "refractive_index": 2.131, "tauc_gap_ev": 5.169, "bulk_modulus_gpa": 130.785, "shear_modulus_gpa": 43.223, "electronic_dielectric_constant": 4.397, "hse06_gap_between_levels_at_gamma_ev": 5.206, "failures": [], "structure_from_the_learned_potential": {"cubic_cell_side_angstrom": 10.821, "positions_angstrom": {"Al": [[9.352, 4.617, 7.938], [6.246, 4.819, 8.162], [7.554, 8.779, 0.024], [7.301, 2.317, 7.161]], "Ba": [[7.354, 4.674, 4.037], [10.29, 3.034, 2.283]], "Hf": [[0.522, 5.816, 10.632], [10.47, 6.701, 5.431], [0.072, 9.68, 10.443], [6.02, 7.783, 2.433]], "O": [[4.061, 9.32, 8.937], [0.531, 3.803, 10.651], [6.117, 2.135, 2.893], [7.338, 9.362, 3.002], [10.723, 8.995, 1.777], [6.476, 1.439, 8.408], [2.636, 5.851, 10.23], [3.846, 1.158, 7.331], [7.828, 3.878, 1.342], [8.149, 7.537, 1.365], [10.714, 3.592, 7.478], [9.352, 5.397, 9.493], [0.679, 0.723, 9.136], [8.494, 1.797, 10.347], [2.551, 9.547, 6.319], [0.784, 0.544, 6.462], [6.072, 6.323, 7.334], [2.089, 2.089, 1.651], [7.838, 8.473, 7.133], [5.199, 4.68, 5.326], [5.905, 8.993, 0.779], [0.818, 6.303, 8.598], [1.285, 6.641, 1.637], [5.509, 1.198, 0.032], [3.288, 6.298, 7.381], [9.631, 9.646, 8.814], [4.521, 8.643, 3.59], [2.46, 9.373, 0.894], [6.805, 9.784, 9.404], [0.691, 2.889, 4.564], [7.743, 3.958, 7.609], [5.034, 3.603, 7.771], [0.3, 0.567, 0.804], [6.249, 10.436, 5.185], [4.007, 1.15, 4.534], [4.822, 7.053, 9.614], [2.367, 9.72, 3.803], [8.385, 1.163, 2.346], [3.138, 0.762, 9.918], [8.877, 10.3, 4.694], [10.39, 7.685, 10.336], [8.778, 1.347, 7.267], [0.713, 7.894, 4.044], [2.659, 3.152, 9.05], [8.767, 10.035, 0.355], [9.796, 5.514, 1.234], [2.617, 3.643, 6.259], [4.095, 7.052, 1.631], [10.63, 8.387, 6.526], [0.169, 0.159, 3.545], [5.114, 8.523, 6.395], [8.84, 2.424, 4.772], [6.414, 2.293, 5.668], [1.514, 9.052, 9.04], [9.251, 6.061, 6.919], [6.253, 5.912, 1.577], [1.121, 5.565, 6.094], [6.364, 7.068, 4.406], [10.77, 5.394, 3.767], [3.895, 0.321, 1.953], [8.955, 7.369, 4.162], [6.338, 4.871, 9.925], [3.474, 3.559, 3.767], [7.684, 7.432, 9.611], [3.063, 6.383, 4.291], [4.411, 3.614, 0.788]], "Zr": [[7.351, 1.079, 4.272], [7.952, 5.695, 0.269], [8.244, 0.35, 9.053], [10.418, 2.111, 6.057], [1.941, 4.697, 7.845], [2.256, 10.726, 8.039], [4.693, 6.541, 5.675], [4.59, 2.042, 9.024], [9.221, 10.162, 2.51], [2.886, 7.49, 8.949], [4.105, 2.339, 2.329], [1.463, 2.088, 10.403], [7.155, 2.1, 0.954], [0.74, 9.735, 5.186], [7.498, 8.76, 5.161], [4.35, 10.185, 0.191], [4.171, 10.024, 5.052], [5.998, 8.23, 8.27], [9.52, 7.632, 8.377], [1.809, 4.543, 4.506], [4.351, 2.79, 5.711], [4.623, 5.581, 0.28], [10.189, 7.079, 2.436], [2.625, 7.758, 2.842], [1.772, 0.065, 2.168]]}}, "structure_relaxed_by_dft": {"cubic_cell_side_angstrom": 10.806, "positions_angstrom": {"Al": [[9.34, 4.597, 7.949], [6.243, 4.793, 8.168], [7.552, 8.79, 0.034], [7.306, 2.295, 7.135]], "Ba": [[7.373, 4.685, 4.019], [10.268, 3.018, 2.266]], "Hf": [[0.545, 5.807, 10.639], [10.448, 6.676, 5.437], [0.135, 9.649, 10.448], [6.006, 7.83, 2.452]], "O": [[4.057, 9.282, 8.918], [0.54, 3.797, 10.616], [6.103, 2.113, 2.882], [7.295, 9.44, 3.024], [10.746, 9.017, 1.798], [6.479, 1.4, 8.367], [2.646, 5.826, 10.237], [3.855, 1.097, 7.242], [7.814, 3.92, 1.388], [8.169, 7.593, 1.401], [10.707, 3.585, 7.475], [9.359, 5.398, 9.492], [0.659, 0.71, 9.115], [8.426, 1.829, 10.336], [2.518, 9.505, 6.285], [0.78, 0.53, 6.446], [6.07, 6.3, 7.339], [2.092, 2.078, 1.62], [7.833, 8.446, 7.142], [5.202, 4.674, 5.296], [5.9, 9.005, 0.778], [0.849, 6.296, 8.604], [1.296, 6.629, 1.664], [5.455, 1.195, 10.805], [3.294, 6.267, 7.367], [9.64, 9.618, 8.811], [4.507, 8.651, 3.632], [2.331, 9.422, 0.739], [6.813, 9.773, 9.396], [0.685, 2.88, 4.554], [7.736, 3.932, 7.616], [5.031, 3.587, 7.745], [0.261, 0.598, 0.796], [6.257, 10.42, 5.233], [4.016, 1.157, 4.469], [4.82, 7.032, 9.615], [2.337, 9.714, 3.785], [8.351, 1.188, 2.299], [3.121, 0.737, 9.835], [8.909, 10.264, 4.706], [10.4, 7.669, 10.358], [8.792, 1.344, 7.264], [0.708, 7.867, 4.054], [2.684, 3.124, 9.034], [8.784, 10.031, 0.346], [9.794, 5.516, 1.243], [2.604, 3.607, 6.253], [4.088, 7.104, 1.636], [10.589, 8.374, 6.511], [0.141, 0.201, 3.525], [5.1, 8.507, 6.412], [8.819, 2.402, 4.762], [6.407, 2.274, 5.649], [1.494, 9.014, 8.957], [9.241, 6.033, 6.921], [6.261, 5.983, 1.562], [1.126, 5.559, 6.095], [6.362, 7.081, 4.405], [10.725, 5.381, 3.777], [3.862, 0.257, 1.931], [8.939, 7.368, 4.157], [6.343, 4.835, 9.933], [3.452, 3.553, 3.762], [7.681, 7.425, 9.633], [3.07, 6.36, 4.307], [4.501, 3.629, 0.894]], "Zr": [[7.324, 1.054, 4.243], [7.961, 5.717, 0.282], [8.266, 0.348, 9.052], [10.402, 2.1, 6.04], [1.935, 4.662, 7.84], [2.221, 10.688, 7.992], [4.7, 6.536, 5.689], [4.588, 1.985, 8.944], [9.2, 10.185, 2.475], [2.877, 7.461, 8.933], [4.078, 2.289, 2.354], [1.459, 2.07, 10.376], [7.079, 2.175, 0.937], [0.689, 9.721, 5.156], [7.523, 8.746, 5.176], [4.321, 10.17, 0.152], [4.163, 10.032, 5.088], [5.99, 8.217, 8.277], [9.518, 7.63, 8.374], [1.791, 4.531, 4.503], [4.355, 2.801, 5.677], [4.629, 5.585, 0.306], [10.174, 7.094, 2.438], [2.622, 7.728, 2.896], [1.735, 0.043, 2.144]]}}, "run_times": ["melt and quench on the learned potential PET-MAD-S 1.6 (with VASP's single points, to correct its pressure), 6 runs (99 to 101 atoms): 5,591 to 9,181 s each on 4 vCPUs (AMD EPYC).", "r²SCAN+rVV10 relaxation in VASP, 6 runs (99 to 101 atoms): 296 to 1,004 s each on 16 vCPUs (AMD EPYC, Intel Xeon).", "r²SCAN response to a field in VASP, 4 runs (99 to 101 atoms): 1,235 to 3,524 s each on 16 vCPUs (AMD EPYC, Intel Xeon).", "r²SCAN+rVV10 force constants in VASP, 4 runs (99 to 101 atoms): 612 to 1,666 s each on 16 vCPUs (AMD EPYC).", "r²SCAN+rVV10 elastic constants in VASP, 6 runs (99 to 101 atoms): 899 to 2,814 s each on 16 vCPUs (AMD EPYC, Intel Xeon).", "HSE06 levels in VASP, 4 runs (99 to 101 atoms): 208 to 420 s each on 16 vCPUs (AMD EPYC, Intel Xeon).", "r²SCAN optical spectrum in VASP, 4 runs (99 to 101 atoms): 786 to 1,373 s each on 16 vCPUs (AMD EPYC).", "r²SCAN response to a field in VASP (again, by damped steps, as the Born charges had missed their sum rule) (101 atoms): 3,836 s on 16 vCPUs (AMD EPYC)."]}